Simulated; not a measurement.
{"molecule": "Ni(dmae)2", "what": "How bis(2-dimethylaminoethoxo)nickel ionises, takes up an electron and breaks into ions, in the gas", "formula": "C8H20N2NiO2", "ligands": {"dmae": "2-dimethylaminoethoxo"}, "about": "Each species is calculated as one molecule in vacuum, in its lowest form found. Molecules are chosen to fill series, and some have never been made.", "series": ["The ions of M(dmae)2, in the gas", "The ions of NiX2, in the gas", "Ions by the loss of dmae from M(dmae)2, in the gas", "Ions by the loss of X from NiX2, in the gas"], "method": {"program": "PySCF 2.15.1, with density fitting. Our own code converges most of its orbitals, by direct minimisation, moves the atoms, and does some of its sums in a faster order.", "structures": "Relaxed in ωB97X-D3(BJ) and def2-TZVP (def2-SVP on C and H past 12 atoms), with core potentials beyond Kr, and with diffuse s and p functions for an anion. Differences of its forces gave the harmonic vibrations. Hirshfeld's charges and spins rest on spherical, spin-restricted Hartree–Fock atoms in their ground configurations, with fractional fillings.", "search": "A neutral's shapes, conformers and spins were searched with the learned potential OrbMol-v2, and then with DFT. Each ion was relaxed in its likely spins, first in def2-SVP, from the neutral's structure, from forms that the potential proposed and, with up to 8 atoms, from stretched and bent ones. It's the lowest form that any start reached, even if its bonds changed. Other isomers weren't searched for, and may lie lower. dmae⁺ was also given a start with a hydrogen moved on to its N. For dmae⁺, a low form with other bonds that the search had passed over was then tried in ωB97M-V. Whatever its spin, such a further form is given only if, with the shared terms, it's over 0.05 eV below the first in ωB97M-V, and below it in another functional too.", "energies": "Differences of single points on those structures, with all electrons and scalar relativity (X2C), in x2c-TZVPPall with diffuse s, p and d functions (on H, x2c-TZVPall with a diffuse s). Each electronic state is the lowest found in ωB97X-D3(BJ), and the other methods start from it. Open shells are unrestricted, and so is a singlet where that was found to lower it. The main method is ωB97M-V, whose VV10 term is added after convergence, and B2GP-PLYP is a double hybrid. Each species has the spin that is lowest in ωB97M-V, unless all three other functionals put another lower. PBE0, and r²SCAN more so, tend to spread a hole or an extra electron too widely, which makes such ions too stable. An anion counts only if it holds its electron, in ωB97M-V and at its own structure, since the energy of one that doesn't depends on the basis.", "shared_terms": "Every method's value includes the same spin–orbit shift, from two-component X2C with Boettger's screening, in a split-valence basis, with 30% exact and 70% non-collinear Slater exchange, whose spin part is scaled where a transition metal's spin would otherwise change. In tests that scaling itself lowered a state by up to 0.14 eV (2% of an ionisation energy), and which states had it isn't recorded. The shift can also miss much of a degenerate level's lowering, which matters most in small radicals of heavy metals. Adiabatic values and thresholds are for 0 K, with the same unscaled zero-point energies. Vertical ones have none. An affinity is positive where the anion lies below the neutral.", "neutrals_whose_search_was_refined_in_PBE0-D3(BJ)_in_dft": ["Ni(dmae)2", "Ni(dmae)", "dmae"]}, "checks_against_measurements": ["On 24 measured vertical ionisation energies of transition metals' compounds (d⁰ and d¹⁰ halides and oxides, metallocenes and two carbonyls), ωB97M-V is off by a mean of 0.22 eV (2.3%), which passes the limit of 5% that was set beforehand, as do its trends. It had no case like this one, so this counts as unchecked.", "On 23 measured adiabatic ionisation energies of transition metals' compounds (small oxides, carbonyls, Cp compounds and three monofluorides), ωB97M-V is off by a mean of 0.22 eV (2.9%), which passes the limit of 5% that was set beforehand, as do its trends. It had no case like this one, so this counts as unchecked.", "On 36 measured adiabatic electron affinities of transition metals' compounds (mostly oxides and carbonyls, with only two halides), ωB97M-V is off by a mean of 0.20 eV (9.8%), which passes the limit of 12% that was set beforehand, as do its trends. It had no case like this one, so this counts as unchecked.", "On 14 measured vertical detachment energies (two thirds of them of metal halides' closed-shell anions), ωB97M-V is off by a mean of 0.13 eV (2.7%), but that is too few to judge. It gave no value for 1 more. Its mean signed error is -2.0%, and its largest is 0.22 eV. Its differences between related molecules are 17% off, and 5 of the 5 that are clearly not zero have the right sign. The other methods' mean errors are PBE0-D3(BJ) 11.1% on 14, r²SCAN-D4 15.0% on 14, B2GP-PLYP-D3(BJ) 5.4% on 14, CCSD(T) 1.2% on 14.", "On 16 measured thresholds of dissociative ionisation (of halomethanes, three hydrides and three carbonyls), ωB97M-V is off by a mean of 0.25 eV (2.1%), which passes the limit of 3% that was set beforehand, as do its trends. It had no case like this one, so this counts as unchecked.", "Vertical affinities and the other thresholds have no check of their own."], "check_of_the_search": "120 of these molecules, of up to 25 atoms, were drawn at random and calculated again from other starts, with twice the search. Of 63 main-group ones, 59 kept their ionisation energies and adiabatic affinity within 0.05 eV (about 0.5% of an ionisation energy), and in 1 a value changed by over 0.2 eV or only one search found the ion. Of 57 with a transition metal, 54 kept their ionisation energies and adiabatic affinity within 0.05 eV (about 0.5% of an ionisation energy), and in none a value changed by over 0.2 eV or only one search found the ion.", "check_in_a_second_code": "Psi4 1.11 repeated ωB97M-V's single points for 56 small molecules drawn at random, from its own first guess and with no search for the electronic state. Of 99 adiabatic ionisation energies and affinities, 88 agree within 0.02 eV (about 0.2% of an ionisation energy, or 1% of an affinity), and 9 differ by over 0.1 eV. In 8 of those Psi4's total energies are the higher, as they would be if it stopped in a higher state. The median difference is 0.3 meV. ", "doubts": ["Some of these results are doubtful; see the notes after them."], "ionisation": {"vertical_ionisation_energy": {"eV": {"ωB97M-V": 6.72, "PBE0-D3(BJ)": 6.36, "r²SCAN-D4": 5.93, "B2GP-PLYP-D3(BJ)": 6.7}, "agreement": "They agree on its sign, and span 0.79 eV (12% of ωB97M-V's).", "of_which_eV": {"spin–orbit": 0.0}}, "adiabatic_ionisation_energy": {"eV": {"ωB97M-V": 6.46, "PBE0-D3(BJ)": 6.14, "r²SCAN-D4": 5.73, "B2GP-PLYP-D3(BJ)": 6.31}, "agreement": "They agree on its sign, and span 0.73 eV (11% of ωB97M-V's).", "of_which_eV": {"zero-point": 0.07, "spin–orbit": 0.0}}, "the_ion's_relaxation_from_the_neutral's_structure_in_ωB97M-V_eV": -0.34, "the_orbital_that_is_emptied_in_ωB97M-V": {"percent_on": {"Ni 3d": 74, "O 2p": 23}, "rms_radius_Å": 1.3, "without_that_electron_it_is_a": "doublet"}}, "attachment": {"adiabatic_electron_affinity": {"eV": {"ωB97M-V": 0.11, "PBE0-D3(BJ)": 0.12, "r²SCAN-D4": -0.02, "B2GP-PLYP-D3(BJ)": 0.46}, "agreement": "They leave its sign open, as one is within 0.05 eV of zero, and span 0.48 eV (436% of ωB97M-V's).", "of_which_eV": {"zero-point": 0.21, "spin–orbit": 0.0}}, "anion's_vertical_detachment_energy": {"eV": {"ωB97M-V": 0.54, "PBE0-D3(BJ)": 0.44, "r²SCAN-D4": 0.5, "B2GP-PLYP-D3(BJ)": 0.98}, "agreement": "They agree on its sign, and span 0.54 eV (100% of ωB97M-V's).", "of_which_eV": {"spin–orbit": -0.01}}, "the_extra_electron's_orbital_in_the_relaxed_anion_in_ωB97M-V": {"percent_on": {"Ni 3d": 90, "O 2p": 8}, "rms_radius_Å": 1.0, "without_that_electron_it_is_a": "triplet"}, "notes": ["At the neutral's structure, Ni(dmae)2⁻ isn't bound in these calculations, so no vertical affinity is given."]}, "breaking": {"a_threshold_is": "The least energy that an electron has to bring, for two parts at rest in their lowest forms. An ion can appear later than that, since no barrier or rate of breaking is calculated, and attachment happens only at the molecule's resonances, which aren't calculated either. A negative threshold means that the step gives out energy. To break a bond into neutrals or an ion pair, an electron usually has to excite the molecule first, which can take several eV more than the energy given. Only the breaks that are listed were calculated, and another, such as one within a ligand or the loss of H2 or HX, may need less.", "breaks": [{"parts": [{"species": "Ni(dmae)", "name": "(2-dimethylaminoethoxo)nickel", "spins": {"Ni(dmae)": "doublet", "Ni(dmae)⁺": "triplet", "Ni(dmae)⁻": "triplet"}, "in_ωB97M-V_eV": {"adiabatic ionisation energy": 6.48, "adiabatic electron affinity": 0.24}}, {"species": "dmae", "name": "2-dimethylaminoethoxyl radical", "spins": {"dmae": "doublet", "dmae⁺": "singlet", "dmae⁻": "singlet"}, "in_ωB97M-V_eV": {"adiabatic ionisation energy, to dmae⁺ (rearranged)": 4.69, "adiabatic electron affinity": 1.74}, "notes": ["dmae⁺ has 1 stretched or broken C–H bond (2.31 Å) and 1 new N–H contact at a bonding distance (1.03 Å).", "In the search's def2-SVP, the lowest form with the neutral's bonds is a triplet 3.1 eV higher, which may not be a minimum."]}], "thresholds": [{"bond dissociation energy at 0 K": "Ni(dmae)2 → Ni(dmae) + dmae", "eV": {"ωB97M-V": 4.45, "PBE0-D3(BJ)": 4.19, "r²SCAN-D4": 4.45, "B2GP-PLYP-D3(BJ)": 5.32}, "agreement": "They agree on its sign, and span 1.13 eV (25% of ωB97M-V's).", "of_which_eV": {"zero-point": -0.21, "spin–orbit": 0.0}}, {"dissociative ionisation": "e⁻ + Ni(dmae)2 → Ni(dmae)⁺ + dmae + 2 e⁻", "eV": {"ωB97M-V": 10.93, "PBE0-D3(BJ)": 10.52, "r²SCAN-D4": 10.68, "B2GP-PLYP-D3(BJ)": 11.19}, "agreement": "They agree on its sign, and span 0.67 eV (6% of ωB97M-V's).", "of_which_eV": {"zero-point": -0.17, "spin–orbit": 0.0}, "dissociation_energy_of_Ni(dmae)2⁺_into_these_in_ωB97M-V_eV": 4.48}, {"dissociative ionisation": "e⁻ + Ni(dmae)2 → Ni(dmae) + dmae⁺ (rearranged) + 2 e⁻", "eV": {"ωB97M-V": 9.14, "PBE0-D3(BJ)": 9.09, "r²SCAN-D4": 9.52, "B2GP-PLYP-D3(BJ)": 9.88}, "agreement": "They agree on its sign, and span 0.79 eV (9% of ωB97M-V's).", "of_which_eV": {"zero-point": -0.08, "spin–orbit": 0.0}, "dissociation_energy_of_Ni(dmae)2⁺_into_these_in_ωB97M-V_eV": 2.68}, {"dissociative attachment": "e⁻ + Ni(dmae)2 → Ni(dmae)⁻ + dmae", "eV": {"ωB97M-V": 4.22, "PBE0-D3(BJ)": 3.82, "r²SCAN-D4": 3.97, "B2GP-PLYP-D3(BJ)": 4.81}, "agreement": "They agree on its sign, and span 0.99 eV (23% of ωB97M-V's).", "of_which_eV": {"zero-point": -0.26, "spin–orbit": 0.0}, "dissociation_energy_of_Ni(dmae)2⁻_into_these_in_ωB97M-V_eV": 4.32}, {"dissociative attachment": "e⁻ + Ni(dmae)2 → Ni(dmae) + dmae⁻", "eV": {"ωB97M-V": 2.72, "PBE0-D3(BJ)": 2.63, "r²SCAN-D4": 2.95, "B2GP-PLYP-D3(BJ)": 3.5}, "agreement": "They agree on its sign, and span 0.87 eV (32% of ωB97M-V's).", "of_which_eV": {"zero-point": -0.26, "spin–orbit": 0.0}, "dissociation_energy_of_Ni(dmae)2⁻_into_these_in_ωB97M-V_eV": 2.83}, {"ion pair": "e⁻ + Ni(dmae)2 → Ni(dmae)⁻ + dmae⁺ (rearranged) + e⁻", "eV": {"ωB97M-V": 8.9, "PBE0-D3(BJ)": 8.72, "r²SCAN-D4": 9.04, "B2GP-PLYP-D3(BJ)": 9.37}, "agreement": "They agree on its sign, and span 0.65 eV (7% of ωB97M-V's).", "of_which_eV": {"zero-point": -0.13, "spin–orbit": 0.0}}]}], "notes": ["In ωB97M-V the lowest dissociative ionisation here is e⁻ + Ni(dmae)2 → Ni(dmae) + dmae⁺ (rearranged) + 2 e⁻, at 9.14 eV. It's the lowest in the other methods too.", "Of the thresholds given, the lowest whose ion keeps its own bonds is e⁻ + Ni(dmae)2 → Ni(dmae)⁺ + dmae + 2 e⁻, at 10.93 eV.", "In ωB97M-V the lowest dissociative attachment here is e⁻ + Ni(dmae)2 → Ni(dmae) + dmae⁻, at 2.72 eV. It's the lowest in the other methods too."]}, "structures": [{"species": "Ni(dmae)2", "spin": "singlet", "spins_relaxed": ["singlet", "triplet"], "electronic_energies_of_other_low_spins_over_this_one_eV": {"triplet": {"ωB97M-V": 0.15, "PBE0-D3(BJ)": 0.05, "r²SCAN-D4": 0.23, "B2GP-PLYP-D3(BJ)": 0.22}}, "in_ωB97X-D3(BJ)": {"parts": [{"part": "Ni", "count": 1, "Hirshfeld_charge_e": 0.16}, {"part": "dmae", "count": 2, "distances_Å": {"Ni–O": 1.843, "Ni–N": 1.949}, "Hirshfeld_charge_e": -0.08}], "angles_degrees": {"N–Ni–N": [178], "N–Ni–O": [89, 91], "O–Ni–O": [179]}, "zero_point_energy_eV": 8.012, "atoms_Å": "Ni 0.000 0.000 0.000; O 1.037 -0.491 -1.442; C 2.391 -0.457 -1.131; C 2.567 -0.918 0.309; N 1.571 -0.192 1.138; C 1.279 -0.914 2.386; C 2.023 1.174 1.458; H 2.831 0.559 -1.256; H 2.975 -1.124 -1.798; H 2.316 -1.987 0.369; H 3.587 -0.772 0.712; H 0.487 -0.378 2.923; H 2.189 -0.992 3.009; H 0.918 -1.923 2.144; H 2.251 1.717 0.531; H 1.210 1.691 1.983; H 2.928 1.145 2.092; O -1.026 0.531 1.436; C -2.223 1.106 1.026; C -2.708 0.375 -0.219; N -1.555 0.254 -1.147; C -1.323 1.505 -1.891; C -1.744 -0.852 -2.099; H -2.999 1.027 1.815; H -2.120 2.193 0.806; H -3.000 -0.647 0.065; H -3.565 0.859 -0.725; H -2.179 1.728 -2.554; H -0.407 1.388 -2.484; H -1.189 2.337 -1.187; H -0.836 -0.947 -2.708; H -1.891 -1.787 -1.543; H -2.626 -0.665 -2.739"}}, {"species": "Ni(dmae)2⁺", "spin": "doublet", "⟨S²⟩_in_ωB97M-V": 0.77, "spins_relaxed": ["doublet", "quartet"], "starts_relaxed": {"by the learned potential": 28, "by DFT": 3}, "in_ωB97X-D3(BJ)": {"parts": [{"part": "Ni", "count": 1, "Hirshfeld_charge_e": 0.37, "Hirshfeld_spin": 0.7}, {"part": "dmae", "count": 2, "distances_Å": {"Ni–O": 1.746, "Ni–N": 1.94}, "Hirshfeld_charge_e": 0.32, "Hirshfeld_spin": 0.15}], "angles_degrees": {"N–Ni–N": [179], "N–Ni–O": [89, 91], "O–Ni–O": [173]}, "zero_point_energy_eV": 8.079, "atoms_Å": "Ni 0.000 0.000 0.000; O -0.049 0.093 -1.743; C 1.202 0.004 -2.402; C 2.131 -0.791 -1.509; N 1.912 -0.313 -0.111; C 2.402 -1.313 0.864; C 2.579 0.989 0.133; H 1.588 1.019 -2.604; H 1.066 -0.494 -3.376; H 1.848 -1.853 -1.535; H 3.197 -0.705 -1.779; H 1.865 -2.259 0.720; H 2.219 -0.945 1.880; H 3.480 -1.478 0.710; H 3.670 0.875 0.028; H 2.339 1.322 1.150; H 2.224 1.737 -0.588; O 0.084 0.103 1.741; C -1.122 0.454 2.398; C -2.267 0.000 1.518; N -1.906 0.348 0.111; C -2.706 -0.449 -0.845; C -2.099 1.794 -0.160; H -1.158 -0.041 3.382; H -1.143 1.543 2.578; H -3.241 0.444 1.783; H -2.358 -1.095 1.566; H -2.517 -1.518 -0.680; H -2.414 -0.184 -1.867; H -3.776 -0.240 -0.691; H -1.765 2.006 -1.183; H -3.165 2.053 -0.057; H -1.511 2.393 0.547"}}, {"species": "Ni(dmae)2⁻", "spin": "doublet", "⟨S²⟩_in_ωB97M-V": 0.77, "spins_relaxed": ["doublet", "quartet"], "starts_relaxed": {"by the learned potential": 24, "by DFT": 4}, "in_ωB97X-D3(BJ)": {"parts": [{"part": "Ni", "count": 1, "Hirshfeld_charge_e": 0.01, "Hirshfeld_spin": 0.91}, {"part": "dmae", "count": 2, "distances_Å": {"Ni–O": 2.024, "Ni–N": 2.138}, "Hirshfeld_charge_e": -0.51, "Hirshfeld_spin": 0.05}], "angles_degrees": {"N–Ni–N": [180], "N–Ni–O": [85, 95], "O–Ni–O": [175]}, "zero_point_energy_eV": 7.802, "atoms_Å": "Ni 0.000 0.000 0.000; O 1.230 -0.483 -1.533; C 2.527 -0.491 -1.108; C 2.657 -0.971 0.353; N 1.736 -0.237 1.224; C 1.397 -0.940 2.450; C 2.177 1.119 1.513; H 3.026 0.515 -1.182; H 3.188 -1.171 -1.710; H 2.353 -2.030 0.385; H 3.708 -0.898 0.722; H 0.577 -0.401 2.948; H 2.270 -1.029 3.137; H 1.035 -1.949 2.204; H 2.380 1.653 0.575; H 1.368 1.646 2.040; H 3.102 1.127 2.137; O -1.186 0.650 1.506; C -2.364 1.123 1.006; C -2.819 0.344 -0.246; N -1.733 0.254 -1.225; C -1.503 1.499 -1.943; C -1.864 -0.858 -2.152; H -3.216 1.052 1.733; H -2.325 2.215 0.732; H -3.053 -0.686 0.068; H -3.737 0.787 -0.701; H -2.361 1.754 -2.608; H -0.587 1.394 -2.542; H -1.354 2.319 -1.228; H -0.928 -0.949 -2.724; H -2.003 -1.790 -1.585; H -2.727 -0.726 -2.845"}}], "notes_on_the_results": {"doubts": ["The double hybrid lies 0.86 eV outside the other functionals' range for Ni(dmae)2 → Ni(dmae) + dmae. Either side may be wrong, as where one determinant describes a species badly.", "In the reference determinant of B2GP-PLYP-D3(BJ), Ni(dmae) is a mixture of spins (⟨S²⟩ is 1.64, against 0.75 for a pure doublet), which makes B2GP-PLYP-D3(BJ) less sure.", "In B2GP-PLYP-D3(BJ), Ni(dmae) slid away from the electronic state that it started in.", "The methods disagree on the spin of Ni(dmae)⁻: the singlet is lower in B2GP-PLYP-D3(BJ), by up to 0.65 eV. The relaxed Ni(dmae)⁻ is taken as the triplet in every method.", "In B2GP-PLYP-D3(BJ), Ni(dmae)⁻ slid away from the electronic state that it started in.", "In the reference determinant of B2GP-PLYP-D3(BJ), Ni(dmae)2⁺ at the neutral's structure is a mixture of spins (⟨S²⟩ is 1.04, against 0.75 for a pure doublet), which makes B2GP-PLYP-D3(BJ) less sure."]}, "run_times": ["ωB97X-D3(BJ) relaxations of a neutral species, with its vibrations, and its single points in four functionals and with spin–orbit coupling, and its ions at that structure, its Hartree–Fock orbitals and its dipole in small fields, in PySCF (33 atoms): 3,865 s on 16 vCPUs (Intel Xeon).", "search over the ions' shapes, conformers and spins, with the learned potential OrbMol-v2, 3 runs (16 to 33 atoms): 40 to 144 s each on 4 vCPUs (AMD EPYC, Intel Xeon).", "ωB97X-D3(BJ) relaxations of a cation, with its vibrations, and its single points in four functionals and with spin–orbit coupling, in PySCF (33 atoms): 5,413 s on 16 vCPUs (Intel Xeon).", "ωB97X-D3(BJ) relaxations of an anion, with its vibrations, and its single points in four functionals and with spin–orbit coupling, in PySCF (33 atoms): 7,702 s on 16 vCPUs (Intel Xeon).", "ωB97X-D3(BJ) relaxations of a neutral species, with its vibrations, and its single points in four functionals and with spin–orbit coupling, and its ions at that structure, its Hartree–Fock orbitals and its dipole in small fields, in PySCF, 2 runs (16 to 17 atoms): 694 to 1,576 s each on 8 vCPUs (AMD EPYC).", "ωB97X-D3(BJ) relaxations of a cation, with its vibrations, and its single points in four functionals and with spin–orbit coupling, in PySCF, 2 runs (16 to 17 atoms): 469 to 1,496 s each on 8 vCPUs (AMD EPYC, Intel Xeon).", "ωB97X-D3(BJ) relaxations of an anion, with its vibrations, and its single points in four functionals and with spin–orbit coupling, in PySCF, 2 runs (16 to 17 atoms): 386 to 1,885 s each on 8 vCPUs (AMD EPYC).", "ωB97X-D3(BJ) relaxations of a cation, with a single point in ωB97M-V, in PySCF (16 atoms): 28 s on 4 vCPUs (AMD EPYC)."]}